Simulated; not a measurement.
{"series": "The residual resistivity of Al3Nb (D022) with Al on sites of Nb", "what_changes": "their number", "about": "These values are gathered from the members' own records, and the series may have further members that aren't given here. A pair of members is compared in the methods that have both. The methods disagree on it if two put it in opposite orders, each by more than any stated margin, and it's otherwise too close to tell if one is within that margin. Signs are counted likewise. A percentage is null where the mean size is within the margin. Agreement between methods doesn't show that they're right.", "quantities": [{"quantity": "the residual resistivity, in µΩ·cm", "methods_and_checks": ["The Kubo–Greenwood formula on plane-wave DFT in VASP, with our own extrapolation from an added scattering rate η to none, in three random supercells of about 200 sites, with their atoms at rest after relaxations by a learned potential and then PBEsol. The cells' scatter leaves a value unsure by several per cent or more, in all the methods alike, so close members' order is unsure. We didn't calculate whether a crystal would hold so much disorder. We compared about 680 of our results with about 3 defects for each 100 sites, in PBEsol, with the dilute limit by another method and program, which they needn't match exactly. In hosts with ample carriers, about 530 defects with no spin gave a median of 0.99 times that limit, with four fifths between 0.78 and 1.22 times, and all between 0.3 and 2.5. Another 70 weak scatterers, whose limit is under 5 µΩ·cm, gave 0.8 to 2.3 times, and 34 that were run with spin 0.2 to 1.9. In semimetals and other hosts with few carriers, 46 gave 0.1 to 3.3 times. That leaves out the cases that we call unresolved and ten whose guests lay in another place, and no larger amount was compared. The functionals share these errors, so their spread is no bound on them. This method narrowly passed its lab check on crystals. r²SCAN (or PBEsol, for three with moments) was off by a factor of 1.32 on average, where our limit for passing is 1.35, against the measured residual resistivities of 21 crystals with 2 to 26% of vacancies or solutes. It gave 0.6 to 1.3 times the measured value, but 3.5 times for one nitride whose perfect crystal is unstable. It put in the right order all ten pairs that differ only in amount, and whose measured values differ by over 20%. None had interstitials or exchanged atoms, and none was of NiAl, TiN, Ru, Mo, Rh or Ir."], "members": [{"member": "3.1 for each 100 of all its sites, which is 12% of its Nb sites", "note": "The perfect crystal should give zero, but gives 37 µΩ·cm in r²SCAN, 58 µΩ·cm in PBEsol and 57 µΩ·cm in LDA, as the fit can take low transitions between a crystal's own bands for scattering. This value may be too high by about as much. The perfect crystal has few or slow carriers, which so few k-points sample poorly, so with few or weak defects the value may be off severalfold.", "r²SCAN": 298.0, "PBEsol": 281.0, "LDA": 282.0}, {"member": "6.2 for each 100 of all its sites, which is 25% of its Nb sites", "note": "The perfect crystal should give zero, but gives 37 µΩ·cm in r²SCAN, 58 µΩ·cm in PBEsol and 57 µΩ·cm in LDA, as the fit can take low transitions between a crystal's own bands for scattering. This value may be too high by about as much. The perfect crystal has few or slow carriers, which so few k-points sample poorly, so with few or weak defects the value may be off severalfold.", "r²SCAN": 232.0, "PBEsol": 227.0, "LDA": 228.0}, {"member": "12.0 for each 100 of all its sites, which is 48% of its Nb sites", "note": "The perfect crystal should give zero, but gives 37 µΩ·cm in r²SCAN, 58 µΩ·cm in PBEsol and 57 µΩ·cm in LDA, as the fit can take low transitions between a crystal's own bands for scattering. So the method may not resolve this value, which could be much too high. The perfect crystal has few or slow carriers, which so few k-points sample poorly, so with few or weak defects the value may be off severalfold. A cell changed its shape by 5%, which a film's surroundings might not allow.", "r²SCAN": 118.0, "PBEsol": 116.0, "LDA": 116.0}], "agreement": {"margin": 2.0, "all methods": {"on_each_member's_sign": {"agree": 3, "disagree": 0}, "on_each_pair's_order": {"agree": 3, "disagree": 0}}, "PBEsol against r²SCAN": {"on_each_member's_sign": {"agree": 3, "disagree": 0}, "on_each_pair's_order": {"agree": 3, "disagree": 0}, "mean_difference": -8.0, "mean_absolute_difference_as_percent_of_the_mean_size": 3.7, "mean_absolute_difference_in_changes_between_members_as_percent_of_their_mean_size": 8.3}, "LDA against r²SCAN": {"on_each_member's_sign": {"agree": 3, "disagree": 0}, "on_each_pair's_order": {"agree": 3, "disagree": 0}, "mean_difference": -7.33, "mean_absolute_difference_as_percent_of_the_mean_size": 3.4, "mean_absolute_difference_in_changes_between_members_as_percent_of_their_mean_size": 7.8}}}]}